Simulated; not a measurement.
{"formula": "Ba2SrCaSe4", "space_group": "P2/m", "property": "surface energy and band edges", "of": {"face": "(2 0 -1)", "termination": "half a plane of Ba, with Se at 0.89 Å beneath it as cut"}, "method": {"name": "r²SCAN+rVV10 on a slab, with HSE06 for the band edges that are marked so", "program": "dft", "known_error": "In our tests on ten faces, ionisation energies were on average 0.4 eV off in HSE06 and 0.8 in r²SCAN, and up to 1.1 and 1.7 too low (MgO), and seven faces' affinities 0.3 and 0.4 eV off on average, and up to 0.9 and 1.2; the surface energy is untested."}, "notes": ["The cut leaves half of one plane on each side, and a face that ends in a whole plane can have very different values.", "The cut breaks 9.0 Ba–Se (3.23 to 3.29 Å), 3.0 Ca–Se (3.06 Å) and 3.0 Sr–Se (3.12 Å) bonds per nm², for the two new faces together.", "The slab is bare and stoichiometric. A learned potential (PET-OMat) chose its cut and starting positions, from which r²SCAN+rVV10 relaxed it, with its middle held. A reconstruction may have been missed.", "The remaining notes are on the crystal's structure and ground state.", "The gap in r²SCAN+rVV10 is typically 20 to 30% too narrow, by our tests."], "structure": {"cell": {"a": 7.763, "b": 4.484, "c": 7.786, "beta": 109.41}, "sites": [["Ba", "1a", 0, 0, 0], ["Ba", "1e", 0.5, 0.5, 0], ["Sr", "1f", 0, 0.5, 0.5], ["Ca", "1g", 0.5, 0, 0.5], ["Se", "2m", 0.2496, 0, 0.7316], ["Se", "2n", 0.2628, 0.5, 0.2718]], "relaxed_in": "r²SCAN+rVV10", "starting_structure": "a calculated one from the Alexandria database", "slab": {"atoms": 80, "thickness_A": 19.1, "surface_cell": {"a": 8.97, "b": 14.91, "gamma": 90.0}}}, "values": {"surface_energy_J_per_m2": 0.78, "ionisation_energy_eV": 3.86, "electron_affinity_eV": 1.59, "ionisation_energy_hse06_eV": 4.13, "electron_affinity_hse06_eV": 1.37, "gap_at_face_eV": 2.27, "tensile_surface_stress_averaged_over_directions_N_per_m": 0.3, "outer_atoms_move_out_from_slab_middle_A": {"Ba": -0.04}}, "ground_state": {"method": "r²SCAN+rVV10", "program": "dft", "energy_above_hull_meV_per_atom": 31, "magnetic_order": "none"}, "notes_on_the_results": {"notes": ["Another cut of this face gives 0.84 J/m²."]}, "run_times": {"this_property": ["The learned potential PET-OMat, first guess at the structure, which DFT may not use (8 atoms): 12 s on 4 vCPUs (AMD EPYC).", "The learned potential PET-OMat, screening and relaxations of candidate slabs, 3 runs (at most 128 atoms): from 34 s (1 face) to 3.3 min (14 faces) on 16 vCPUs, summing to 4.5 min.", "r²SCAN+rVV10 relaxation in a fixed cell, 8 runs (cell with vacuum): from 13 s (16 atoms, 8 k-points, 4 steps) to 3.5 min (80 atoms, 4 k-points, 4 steps) on 16 vCPUs, summing to 7.9 min.", "r²SCAN+rVV10 single point, 12 runs: from 11 s (32 atoms, 4 k-points, cell with vacuum) to 87 s (80 atoms, 6 k-points, cell with vacuum) on 16 vCPUs, summing to 7.2 min.", "r²SCAN+rVV10 single point, 4 runs: from 9 s (8 atoms, 60 k-points) to 26 s (16 atoms, 15 k-points, cell with vacuum) on 4 vCPUs (AMD EPYC), summing to 60 s.", "r²SCAN+rVV10 single point with band energies, 4 runs (cell with vacuum): from 45 s (24 atoms, 15 k-points, bands at 26 k-points) to 4.5 min (80 atoms, 6 k-points, bands at 14 k-points) on 16 vCPUs (AMD EPYC), summing to 11 min.", "r²SCAN+rVV10 single point with band energies (8 atoms, 45 k-points, bands at 1 k-point): 6 s on 4 vCPUs (AMD EPYC).", "HSE06 single point with band energies (8 atoms, 45 k-points, bands at 3 k-points): 15 s on 16 vCPUs (AMD EPYC).", "HSE06 single point, 4 runs (cell with vacuum): from 34 s (16 atoms, 6 k-points) to 97 s (48 atoms, 2 k-points) on 16 vCPUs, summing to 5.2 min.", "Together these used 9.6 vCPU-hours.", "These runs were for 4 cuts of its faces together."]}}